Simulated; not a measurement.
{"formula": "AgAsF6", "space_group": "R-3", "property": "Raman spectrum", "method": {"name": "harmonic modes at Γ, from force constants, Born charges and Raman tensors by perturbation theory in r²SCAN, with Placzek's formula for a powder's areas at 532 nm and 300 K, off resonance", "program": "The DFT code, with our own scripts for the modes, their symmetries and their areas", "known_error": "In our tests on 40 insulators, half of 110 measured Raman lines were met within 1.4%, and nine in ten within 7%; the line of largest area was the one that is measured strongest in 8 of 10 crystals (whose spectra we took from memory), and no efficiency was set against a measured one."}, "notes": ["Strongest means of largest area. Widths aren't calculated, and a narrow line may stand taller.", "Only a few kinds of bond are examined in naming a mode's motion, so it may also stretch others.", "The remaining notes are on the crystal's structure and ground state.", "r²SCAN puts Cu's and Ag's filled d levels too high, so such a compound's gap is typically 1 to 2 eV too narrow, and can close."], "caution": "Some of these results are doubtful; see the notes after them.", "structure": {"cell": {"a": 5.17, "c": 14.512}, "sites": [["Ag", "3a", 0, 0, 0], ["As", "3b", 0, 0, 0.5], ["F", "18f", 0.0377, 0.292, 0.4306]], "relaxed_in": "r²SCAN", "starting_structure": "a calculated one from the Alexandria database"}, "values": {"lines_allowed_by_symmetry": 6, "strongest_line_cm-1": 657, "strongest_line_percent_of_area": 69, "strongest_line_efficiency_1e-9_per_cm_per_sr": 230, "total_efficiency_1e-9_per_cm_per_sr": 320, "lines": [{"frequency_cm-1": 77, "symmetry": "Eg", "area_percent_of_strongest": 9, "kinetic_energy_and_motion": "F 100%; turns AsF₆ groups"}, {"frequency_cm-1": 127, "symmetry": "Ag", "area_percent_of_strongest": 10, "kinetic_energy_and_motion": "F 100%; turns AsF₆ groups"}, {"frequency_cm-1": 356, "symmetry": "Ag", "area_percent_of_strongest": 2, "kinetic_energy_and_motion": "F 100%; bends AsF₆ groups"}, {"frequency_cm-1": 359, "symmetry": "Eg", "area_percent_of_strongest": 16, "kinetic_energy_and_motion": "F 100%; bends AsF₆ groups"}, {"frequency_cm-1": 549, "symmetry": "Eg", "area_percent_of_strongest": 6, "kinetic_energy_and_motion": "F 100%; stretches As–F antisymmetrically"}, {"frequency_cm-1": 657, "symmetry": "Ag", "area_percent_of_strongest": 100, "kinetic_energy_and_motion": "F 100%; stretches As–F symmetrically"}], "optical_modes_by_where_symmetry_allows_them": {"Raman": "3Ag + 3Eg", "infrared": "4Au + 4Eu"}, "mean_electronic_permittivity": 2.23}, "ground_state": {"method": "r²SCAN", "program": "dft", "energy_above_hull_meV_per_atom": 0, "magnetic_order": "none"}, "notes_on_the_results": {"notes": ["In the vibration at 657 cm⁻¹, with the largest move of an atom taken as 0.1 Å, the first-order changes of length include +0.10 Å for As–F (1.74 Å long).", "With a least direct gap of only 2.90 eV in r²SCAN, the Raman strengths are rough, and in our test a gap of 1.2 eV gave ZnO the wrong strongest line. They grow fast as a gap narrows, so any error in the gap shows in them, and a laser of 2.33 eV that is near the real gap, or above it, gives other strengths, by resonance.", "In its harmonic spectrum, by frozen waves, a mode at Γ or on the zone's boundary is too soft, beside the calculation's noise, to be sure of its frequency or that it's real."]}, "run_times": {"this_property": ["r²SCAN DFPT Γ-point phonons, permittivity and Born charges with their ground state (8 atoms, 162 k-points, further k-points of its own for the field's response): 29 s on 16 vCPUs (Intel Xeon).", "r²SCAN DFPT Raman tensors and χ⁽²⁾ with their ground state (8 atoms, 5×5×5 k-mesh, further k-points of its own for the field's response): 23 s on 16 vCPUs (AMD EPYC).", "Together these used 14 vCPU-minutes."]}}